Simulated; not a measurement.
{"formula": "TiNiPdCu", "space_group": "I-4m2", "property": "Bader charges", "method": {"name": "r²SCAN, with Bader's analysis of the density", "program": "our DFT code", "known_error": "In our tests on over 100 crystals, our DFT code's and VASP's mean charges of an element differed by 0.01 e in the median, and by about 0.3 e at most, in perchlorates, where our DFT code's match a calculation with all the electrons."}, "notes": ["A Bader charge is not an oxidation state: in a salt it's usually smaller, and in an alloy it also counts how the atoms share the space.", "Our own script averages the atoms' charges, and gives any maximum of the density on a bond between two like atoms of a non-metal or metalloid to those atoms.", "Electrons between the atoms, as in an electride, count as an atom's unless the density has a maximum there."], "values": {"mean_charges_e": {"Ti": 1.49, "Ni": -0.39, "Pd": -0.86, "Cu": -0.24}, "mean_basin_volumes_Å3": {"Ti": 9.3, "Ni": 13.0, "Pd": 17.0, "Cu": 12.4}}, "structure": {"cell": {"a": 3.758, "c": 7.338}, "sites": [["Ti", "2a", 0, 0, 0], ["Ni", "2c", 0, 0.5, 0.25], ["Pd", "2d", 0, 0.5, 0.75], ["Cu", "2b", 0, 0, 0.5]], "relaxed_in": "r²SCAN", "starting_structure": "a calculated one from the Alexandria database"}, "ground_state": {"method": "r²SCAN", "program": "our DFT code", "energy_above_hull_meV_per_atom": 35, "magnetic_order": "none"}, "run_times": {"this_property": ["Our DFT code, r²SCAN single point with Bader charges (4 atoms, 3,888 k-points): 37 s on 4 vCPUs (AMD EPYC)."]}}